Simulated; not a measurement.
{"formula": "Na3Bi2MnS6", "space_group": "C2/m", "property": "band gap", "method": {"name": "HSE06, without phonons or spin–orbit coupling, but for the values that name the coupling", "program": "dft", "known_error": "In our tests on 44 magnetic insulators of 3d metals, HSE06 missed the measured gap, mostly an edge of absorption, by 0.7 eV on average, and was usually too wide."}, "notes": ["The least direct gap is taken within one spin.", "HSE06's band edges were sought on its k-mesh, at points where the ground state's bands lie at or near their edges, and where its own levels pointed to a narrower gap. So a place that symmetry doesn't fix is usually taken from those bands, and is only rough.", "HSE06 can hold up moments and open a false gap in a compound that is really a metal, as many with one d electron or a mixed valence are.", "That is with the moments along c, and is only an estimate, since a magnet's band edges may be other states in the two methods.", "Coordinates of k are in the reciprocal axes of the conventional cell.", "The remaining notes are on the crystal's structure and ground state.", "r²SCAN can choose the wrong magnetic order, or give one to a crystal that really has none."], "caution": "The crystal's structure or ground state is in some doubt; see the notes after the results.", "values": {"band_gap_eV": 0.5, "gap_type": "between opposite spins", "valence_top_at": "zone-boundary point k = (0, 1, 0)", "conduction_bottom_at": "near k = (0.33, 0, −0.29)", "least_direct_gap_eV": 0.57, "least_direct_gap_at": "zone-boundary point k = (0, 1, 0)", "band_gap_with_spin_orbit_eV": 0.48}, "structure": {"cell": {"a": 6.783, "b": 11.845, "c": 7.016, "beta": 108.84}, "sites": [["Na", "2a", 0, 0, 0], ["Na", "4g", 0, 0.3284, 0], ["Bi", "4h", 0, 0.1695, 0.5], ["Mn", "2d", 0, 0.5, 0.5], ["S", "4i", 0.2841, 0, 0.7128], ["S", "8j", 0.2324, 0.3454, 0.7312]], "relaxed_in": "r²SCAN", "starting_structure": "a calculated one from the Alexandria database"}, "ground_state": {"method": "r²SCAN", "program": "dft", "energy_above_hull_meV_per_atom": 48, "band_gap_eV": 0.09, "band_gap_with_spin_orbit_eV": 0.07, "magnetic_order": "ferromagnetic", "kind_of_order_is_decided_in_this_method": false}, "notes_on_the_results": {"notes": ["The valence top is in the minority spin, and the conduction bottom in the other.", "The gap with spin–orbit coupling is HSE06's, less the 0.02 eV that the coupling takes from the gap in r²SCAN on this structure.", "The coupling changes the ground state's gap by at most a third, and on average narrows its direct gaps by under a third of the least one, so the bands are taken not to be inverted by it.", "The remaining notes are on the crystal's structure and ground state.", "The magnetic order is undecided, since the lowest states are too close to rank with confidence.", "The gap depends on the order: in r²SCAN and on the same k-points, another state, with opposed spins and no net moment, has a gap that is 0.19 eV wider."]}, "run_times": {"this_property": ["HSE06 single point with band energies, 3 runs (12 atoms, 3×3×3 k-mesh, spin-polarised): from 39 s to 52 s (both of those: bands at 10 k-points) on 16 vCPUs (Intel Xeon), summing to 2.2 min.", "PBEsol+U single point, 2 runs (12 atoms, 12 k-points, spin-polarised): 7 to 12 s each on 4 vCPUs (Intel Xeon).", "PBEsol+U search for the lowest filling of the orbitals (12 atoms, 12 k-points, spin-polarised, light settings): 11 s on 4 vCPUs (Intel Xeon).", "Together these used 37 vCPU-minutes."]}}